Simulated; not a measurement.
{"formula": "Ta6Nb2Au", "space_group": "C2/m", "property": "electric field gradients and quadrupole couplings", "method": {"name": "r²SCAN", "program": "dft", "known_error": "These runs use's own PAW data, which differ from the ground state's."}, "notes": ["The gradients are for atoms at rest. Vzz is the tensor's principal value of largest size. A coupling is the size of eQVzz/h, for the isotope's tabulated quadrupole moment Q (Stone, IAEA, INDC(NDS)-0833, 2021). A site's number counts its element's sites in the structure's order.", "Spin–orbit coupling is left out, which can move the gradients at and beside Ta and Au. In our tests it moved some heavy elements' by next to nothing, and Bi's in Bi₂Se₃ by over half."], "caution": "Some of these results are doubtful; see the notes after them.", "structure": {"cell": {"a": 13.487, "b": 4.673, "c": 5.465, "beta": 110.93}, "sites": [["Ta", "4i", 0.2256, 0, 0.1108], ["Ta", "4i", 0.335, 0, 0.6657], ["Ta", "4i", 0.4433, 0, 0.2313], ["Nb", "4i", 0.1135, 0, 0.5593], ["Au", "2a", 0, 0, 0]], "relaxed_in": "r²SCAN", "starting_structure": "a calculated one from the Alexandria database"}, "values": {"sites": {"Ta1": {"Vzz_1e21_V_per_m2": -3.39, "asymmetry": 0.43, "isotope": "181Ta", "quadrupole_coupling_size_MHz": 260, "highest_NQR_line_MHz": 54.7}, "Ta2": {"Vzz_1e21_V_per_m2": -22.6, "asymmetry": 0.19, "isotope": "181Ta", "quadrupole_coupling_size_MHz": 1735, "highest_NQR_line_MHz": 370}, "Ta3": {"Vzz_1e21_V_per_m2": -5.16, "asymmetry": 0.81, "isotope": "181Ta", "quadrupole_coupling_size_MHz": 395, "highest_NQR_line_MHz": 78.8}, "Nb": {"Vzz_1e21_V_per_m2": 7.26, "asymmetry": 0.41, "isotope": "93Nb", "quadrupole_coupling_size_MHz": 56.1, "highest_NQR_line_MHz": 9.23}, "Au": {"Vzz_1e21_V_per_m2": 3.94, "asymmetry": 0.01, "Vzz_axis": "at 31° to its shortest bond (to Ta)", "isotope": "197Au", "quadrupole_coupling_size_MHz": 52.1, "highest_NQR_line_MHz": 26.0}}}, "ground_state": {"method": "r²SCAN", "program": "dft", "energy_above_hull_meV_per_atom": 46, "magnetic_order": "none"}, "notes_on_the_results": {"notes": ["By Löwdin's projections in the DFT code, Au's d orbitals hold 9.39 electrons, and dxy + dx²−y² − (dxz + dyz)/2 − dz² is +0.01, with z along the axis of Vzz. These counts move charge from anions to cations, so they compare only between sites with like neighbours, and to about 0.03 electron. A positive imbalance makes Vzz more positive, but uneven p orbitals, which aren't counted, often outweigh it.", "The gradient at Au is less sure than the known error says. Those of linear gold(I) were 11 to 38% too small, and those of square-planar gold(III) up to 1.9 mm/s off, most of all where the measured one is near zero.", "At Ta1, Ta2, Ta3 and Nb, a coarser mesh of k-points may change the gradient by up to a quarter, or by 0.04 × 10²¹ V/m² where it is small.", "Where the asymmetry is near 1, Vzz's sign and axis say little."]}, "run_times": {"this_property": ["r²SCAN single point with electric field gradients (9 atoms, 2,700 k-points): 54 s on 16 vCPUs (AMD EPYC).", "r²SCAN single point with electric field gradients on a coarser k-mesh as a check (9 atoms, 1,296 k-points): 5.6 min on 4 vCPUs (Intel Xeon).", "r²SCAN single point (9 atoms, 576 k-points): 13 s on 16 vCPUs (AMD EPYC).", "Together these used 40 vCPU-minutes."]}}